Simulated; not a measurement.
{"formula": "BiCr3(BO3)4", "space_group": "R32", "property": "lattice thermal conductivity", "of": {"temperature_K": 600}, "method": {"name": "the phonons' Boltzmann equation with three-phonon, four-phonon and isotope scattering but none by spins, and wave-like tunnelling between branches, on forces from r²SCAN+U", "program": "The DFT code, phono3py 4.13 and FourPhonon 1.3, with our own scripts for the force constants", "known_error": "In our test of r²SCAN near 300 K on 44 crystals that are bonded in three dimensions, it lay typically 13% above single crystals' measured values and 50% above polycrystals', and one in ten was off by a factor of 2. None of those was a metal or a magnet, or held hydrogen."}, "notes": ["The crystal is taken as perfectly ordered, and any mixing of its elements on one kind of site, as in a solid solution, would usually lower the conductivity, and greatly if their masses differ widely.", "The conductivity is a mean over directions, for the perfect lattice as it is at 0 K, whether or not that survives to this temperature.", "The force constants were fitted to the forces in 70 randomly displaced supercells, with Born charges found by perturbation theory with PBEsol+U, on the crystal as relaxed in that, with a U of 2.8 eV on Cr.", "The forces are those of the ferromagnetic state that was calculated, at 0 K. Heat that the spins carry is left out, and so is their scattering of phonons. That scattering would lower the lattice's part, above all where the spins are disordered. In our test at 300 K, MnF₂, MnO and MnTe, and NiO and Fe₂O₃ with a U, came out at 0.7 to 1.4 times their measured conductivities, but Cr₂O₃ at 3.4 times.", "The strongest bonds set the cubic forces' share, which says little of a loosely held atom.", "The carriers' medians are weighted by the heat that each mode carries, and that of the free path needn't be the product of the other two. These medians follow whichever modes still carry the heat, so more scattering can raise them.", "Branches are counted from the lowest at each wavevector.", "The phonons' mesh has 375 wavevectors, and a listed mode's share of the heat is that of all its equivalent wavevectors together. The modes nearest Γ also stand for the longer waves that the mesh misses, so their shares, and those of the lowest frequencies, depend on the mesh.", "Tunnelling between branches is in the conductivity, and is left out of the shares of the heat and of the medians.", "An element's sites are numbered in the order in which the structure lists them.", "The heat capacity and the diffusivity too are the vibrations' alone.", "Wavevectors q are in the reciprocal axes of the conventional cell.", "The vibrations are calculated without spin–orbit coupling, which can shift them with such heavy atoms.", "The remaining notes are on the crystal's structure and ground state.", "In our tests on oxides, the gap in r²SCAN with a U missed measured ones by 0.5 eV on average, and was about as often too wide as too narrow.", "With spin–orbit coupling a gap in r²SCAN+U is usually too narrow, so it needn't be nearer the real one than the gap without.", "r²SCAN+U can choose the wrong magnetic order, or give one to a crystal that really has none."], "structure": {"cell": {"a": 9.535, "c": 7.522}, "sites": [["Bi", "3a", 0, 0, 0], ["Cr", "9d", 0.5562, 0, 0], ["B", "3b", 0, 0, 0.5], ["B", "9e", 0.4431, 0, 0.5], ["O", "9e", 0.5879, 0, 0.5], ["O", "9e", 0.8552, 0, 0.5], ["O", "18f", 0.03, 0.218, 0.185]], "relaxed_in": "r²SCAN+U (U = 1 eV on Cr)", "starting_structure": "a calculated one from the Alexandria database"}, "values": {"conductivity_W_per_m_K": 4.6, "conductivity_by_axis_W_per_m_K": {"a": 4.5, "b": 4.5, "c": 4.6}, "isotopically_pure_conductivity_W_per_m_K": 4.6, "conductivity_in_100_nm_grains_W_per_m_K": 3.8, "conductivity_by_axis_within_one_100_nm_grain_W_per_m_K": {"a": 3.9, "b": 3.9, "c": 3.7}, "frequency_below_which_heat_is_carried_in_100_nm_grains_cm-1": {"50%": 120, "90%": 300}, "percent_of_heat_by_the_lowest_three_branches_in_100_nm_grains": 42, "lattice_thermal_diffusivity_mm2_per_s": 1.3, "isochoric_heat_capacity_MJ_per_m3_K": 3.54, "heat_carriers": {"median_free_path_nm": 9.4, "median_speed_km_per_s": 2.7, "median_lifetime_ps": 3.7, "percent_of_heat_capacity_that_carries_half_the_heat": 1.8}, "frequency_below_which_heat_is_carried_cm-1": {"50%": 88, "90%": 279}, "percent_of_heat_by_frequency_cm-1": {"0 to 50": 22, "50 to 100": 30, "100 to 150": 18, "150 to 200": 11, "200 to 250": 6, "250 to 300": 5, "300 to 350": 3, "350 to 400": 1, "over 400": 4}, "percent_of_heat_by_branch": {"1": 19, "2": 21, "3": 11, "4": 9, "5": 9, "6": 8, "7 to 60": 23}, "modes_that_carry_the_most_heat": [{"branch": 2, "at": "q = (1/5, 0, 0)", "equivalent_wavevectors": 6, "frequency_cm-1": 36, "speed_km_per_s": 4.3, "lifetime_ps": 24, "percent_of_heat": 6.7}, {"branch": 1, "at": "q = (1/5, 0, 0)", "equivalent_wavevectors": 6, "frequency_cm-1": 28, "speed_km_per_s": 3.5, "lifetime_ps": 21, "percent_of_heat": 3.8}, {"branch": 2, "at": "q = (1/5, 0, 1/5)", "equivalent_wavevectors": 6, "frequency_cm-1": 44, "speed_km_per_s": 3.1, "lifetime_ps": 24, "percent_of_heat": 3.3}, {"branch": 3, "at": "q = (1/5, 0, 0)", "equivalent_wavevectors": 6, "frequency_cm-1": 62, "speed_km_per_s": 5.6, "lifetime_ps": 6.8, "percent_of_heat": 3.2}, {"branch": 3, "at": "q = (0, 0, 1/5)", "equivalent_wavevectors": 2, "frequency_cm-1": 54, "speed_km_per_s": 5.1, "lifetime_ps": 18, "percent_of_heat": 2.9}, {"branch": 1, "at": "q = (0, 1/5, 1/5)", "equivalent_wavevectors": 6, "frequency_cm-1": 43, "speed_km_per_s": 3.0, "lifetime_ps": 18, "percent_of_heat": 2.4}, {"branch": 1, "at": "q = (1/5, 0, 1/5)", "equivalent_wavevectors": 6, "frequency_cm-1": 35, "speed_km_per_s": 2.7, "lifetime_ps": 20, "percent_of_heat": 2.1}, {"branch": 3, "at": "q = (0, 1/5, 1/5)", "equivalent_wavevectors": 6, "frequency_cm-1": 73, "speed_km_per_s": 4.3, "lifetime_ps": 6.7, "percent_of_heat": 1.8}], "heat_capacity_weighted_anharmonic_linewidth_percent_of_frequency": 2.3, "cubic_forces_at_classical_thermal_displacements_percent_of_harmonic": 18, "four_phonon_percent_of_heat_carrying_phonons_scattering": 14, "tunnelling_percent_of_conductivity": 17}, "ground_state": {"method": "r²SCAN+U", "program": "dft", "energy_above_hull_meV_per_atom": 7, "magnetic_order": "ferromagnetic"}, "notes_on_the_results": {"notes": ["The conductivity would be 14% higher without four-phonon scattering, and unchanged in the relaxation-time approximation.", "Our own correction for the longest sound waves, which phono3py's mesh samples poorly, gives 10% of the conductivity.", "The grains' walls are taken to scatter every phonon. The conductivity in grains includes 0.78 W/(m K) of tunnelling, which was calculated again with the walls' scattering added to the modes' widths. The values by axis within one grain include tunnelling.", "Tunnelling isn't calculated again for the mean values without four-phonon scattering and with one isotope of each element, but is held at 0.78 W/(m K).", "By the fitted force constants, the lowest optical mode at Γ is 66 cm⁻¹, with 42% of its kinetic energy on Bi, 40% on O (23% on O3 and 11% on O1) and 14% on Cr; and the lowest mode of the waves that double the cell, at q = (1/2, 0, 1/2), is 60 cm⁻¹, with 79% of its kinetic energy on Bi and 13% on O. A mode can be low because its atoms are heavy, so these shares needn't show which atom is held most loosely.", "A separate calculation of its harmonic spectrum, by frozen waves, found no imaginary mode at its own wavevectors."]}, "run_times": {"this_property": ["Drawing of randomly displaced supercells: 3 s on 4 vCPUs (AMD EPYC).", "r²SCAN+U single point, 74 runs (spin-polarised): from 7 s (60 atoms, 4 k-points) to 45 s (100 atoms, 9 k-points) on 16 vCPUs, summing to 23 min.", "PBEsol+U single point, 2 runs (20 atoms, spin-polarised): 16 s (54 k-points) and 36 s (6×6×6 k-mesh) on 4 vCPUs (AMD EPYC).", "PBEsol+U relaxation (20 atoms, 54 k-points, spin-polarised, 5 steps): 26 s on 4 vCPUs (AMD EPYC).", "PBEsol+U single point with band energies, 2 runs (20 atoms, 6×6×6 k-mesh, spin-polarised): 16 s (bands at 37 k-points) and 20 s (bands at 63 k-points) on 16 vCPUs (AMD EPYC).", "PBEsol+U single point with band energies (20 atoms, 6×6×6 k-mesh, bands at 12 k-points, spin-polarised): 38 s on 4 vCPUs (AMD EPYC).", "PBEsol+U DFPT permittivity and Born charges with their ground state (20 atoms, 100 k-points, further k-points of its own for the field's response, spin-polarised): 36 s on 16 vCPUs (AMD EPYC).", "phono3py and FourPhonon, phonon Boltzmann transport with three-phonon scattering and randomly sampled four-phonon processes, after a fit of force constants to given forces (20 atoms, 375 three-phonon q-points): 5.7 min on 16 vCPUs (Intel Xeon).", "Together these used 8.1 vCPU-hours."]}}